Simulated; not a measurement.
{"formula": "Na2NpTeO7", "space_group": "Ama2", "property": "magnetic ground state among collinear orders", "method": {"name": "r²SCAN", "program": "dft", "known_error": "On compounds of Ce, Yb and the actinides in our tests, it told rightly whether a magnet has a net moment or is an antiferromagnet in 29 of 41, and gave moments to 30 of 43 that have no magnetic order."}, "notes": ["The moments are spins alone, and a site's is that within a sphere whose radius is about 0.4 of its atom's shortest bond.", "A label such as O2 counts that element's sites, in the structure's order.", "The values with spin–orbit coupling rest on a further run, with no atom moved and the spins started along c. All the others leave it out. A small change in an actinide's spin doesn't show that the coupling matters little.", "A partly filled 5f shell has several states in r²SCAN, and a calculation can end in one that is up to 0.1 eV per atom above the lowest, with another gap and another ranking of the magnetic orders.", "The moments on neptunium are the spins alone, without the orbital moment, which opposes the spin and is usually as large or larger. The real moments on neptunium, and their order, may be quite different, or they may vanish.", "r²SCAN puts the filled 5f levels of neptunium too high and the empty ones too low, so the real gap may be much wider than r²SCAN's, as it was by 1.5 to 2 eV in our tests of three dioxides.", "With spin–orbit coupling a gap in r²SCAN is usually too narrow, so it needn't be nearer the real one than the gap without."], "caution": "Some of these results are doubtful; see the notes after them.", "values": {"magnetic_order": "antiferromagnetic", "kind_of_order_is_decided_in_this_method": false, "net_moment_μB_per_formula_unit": 0.0, "site_moments_μB": {"Np": [0.85, -0.85], "O2": [0.04, -0.04], "O3": [0.04, -0.04]}, "with_spin_orbit": {"sizes_of_spin_moments_μB": {"Np": 0.79}}, "without_it_on_the_same_k_points": {"sizes_of_spin_moments_μB": {"Np": 0.85}}, "list_of_orders": [{"order": "spins opposed in none of the Np–Np pairs at 5.31 Å, all at 6.24 Å and all at 6.41 Å", "energy_meV_per_magnetic_atom": -0.4}, {"order": "the ground state's order (spins opposed in all of the Np–Np pairs at 5.31 Å, all at 6.24 Å and none at 6.41 Å)", "energy_meV_per_magnetic_atom": -0.3}, {"order": "spins opposed in half of the Np–Np pairs at 5.31 Å, none at 6.24 Å and half at 6.41 Å", "energy_meV_per_magnetic_atom": -0.3}, {"order": "spins opposed in half of the Np–Np pairs at 5.31 Å, half at 6.24 Å and none at 6.41 Å", "energy_meV_per_magnetic_atom": -0.2}, {"order": "parallel spins", "energy_meV_per_magnetic_atom": 0}]}, "structure": {"cell": {"a": 7.505, "b": 10.394, "c": 7.507}, "sites": [["Na", "4a", 0, 0, 0], ["Na", "4b", 0.25, 0.23, 0.2677], ["Np", "4b", 0.25, 0.2397, 0.7554], ["Te", "4a", 0, 0, 0.5242], ["O", "4b", 0.25, 0.0533, 0.529], ["O", "4b", 0.25, 0.1512, 0.9673], ["O", "4b", 0.25, 0.3285, 0.5466], ["O", "8c", 0.0168, 0.3711, 0.2017], ["O", "8c", 0.0454, 0.3785, 0.84]], "relaxed_in": "r²SCAN", "starting_structure": "a guess, made by putting other elements into another crystal's structure, and relaxing or resizing it with learned potentials"}, "ground_state": {"method": "r²SCAN", "program": "dft", "energy_above_hull_meV_per_atom": 0}, "notes_on_the_results": {"notes": ["By their coarse meshes of k-points, the list's energies can be several meV off.", "The lowest orders that were compared lie within 1 meV per magnetic atom of each other, so in this method the crystal would order only below about 10 K, if at all, unless other pairs of spins couple more strongly.", "The magnetic order is undecided, since the lowest states are too close to rank with confidence. One of them has a net moment of 1.0 μB per formula unit, and the values are for another. Spins are opposed in all of the Np–Np pairs at 5.31 Å and in all at 6.24 Å. The spins form alternating (100) layers, 3.8 Å apart.", "This is the lowest state found from nine collinear starts. The list's distances and energies, per Np, are from rougher runs with fewer k-points, on the structure relaxed from parallel spins. With the full k-points, and relaxed only where that promised a gain, this state lies 0.3 meV per Np below parallel spins. Relaxing this order promised next to no gain, so its structure is the one to which the parallel start relaxed. The gap depends on the order: in r²SCAN and on the same k-points, another state, with a net moment of 1.0 μB per formula unit, has a gap that is 0.06 eV narrower. The list leaves out further states, from −0.1 up."]}}